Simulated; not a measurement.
{"series": "A monolayer of NbOI₂", "what_changes": "the strain along x (with y held)", "about": "These values are gathered from the members' own records, and the series may have further members that aren't given here. A pair of members is compared in the methods that have both. The methods disagree on it if two put it in opposite orders, each by more than any stated margin, and it's otherwise too close to tell if one is within that margin. Signs are counted likewise. A percentage is null where the mean size is within the margin. Agreement between methods doesn't show that they're right.", "quantities": [{"quantity": "the size of the polarisation along x, in pC/m", "methods_and_checks": ["Plane-wave PAW DFT in VASP, for free-standing layers with static nuclei, each in its method's own structure. Any values in HSE06 or the RPA are instead single points on the r²SCAN+rVV10 structures. Each layer's type of structure is assumed, and it may never have been made in that form. The layer has metal–oxygen chains along x, which halogens bridge along y, in a rectangular cell of 8 atoms. Its polar shift is the metals' along x, from midway between their oxygens. The pairing is the difference between the long and short metal–metal distances along y. The barrier is the top of the path over the polar form, with that form's lattice held. Polarisations, energies and gaps weren't checked against measurements. r²SCAN+rVV10's polar displacements are 21% off those measured in bulk crystals."], "members": [{"member": "−2% strain", "note": "In LDA it's unstable, and is left out.", "r²SCAN+rVV10": 0.0, "r²SCAN": 0.0, "PBEsol": 0.0}, {"member": "0% strain", "r²SCAN+rVV10": 113.0, "r²SCAN": 135.0, "PBEsol": 45.0, "HSE06": 111.0, "LDA": 0.0}, {"member": "+2% strain", "r²SCAN+rVV10": 173.0, "r²SCAN": 185.0, "PBEsol": 151.0, "LDA": 125.0, "HSE06": 169.0}, {"member": "+4% strain", "r²SCAN+rVV10": 210.0, "r²SCAN": 219.0, "PBEsol": 197.0, "LDA": 182.0, "HSE06": 205.0}], "agreement": {"margin": 2.0, "all methods": {"on_each_member's_sign": {"agree": 2, "disagree": 0, "too_close_to_tell": 2}, "on_each_pair's_order": {"agree": 6, "disagree": 0}}, "r²SCAN against r²SCAN+rVV10": {"on_each_member's_sign": {"agree": 3, "disagree": 0, "too_close_to_tell": 1}, "on_each_pair's_order": {"agree": 6, "disagree": 0}, "mean_difference": 10.8, "mean_absolute_difference_as_percent_of_the_mean_size": 8.7, "mean_absolute_difference_in_changes_between_members_as_percent_of_their_mean_size": 10.0}, "PBEsol against r²SCAN+rVV10": {"on_each_member's_sign": {"agree": 3, "disagree": 0, "too_close_to_tell": 1}, "on_each_pair's_order": {"agree": 6, "disagree": 0}, "mean_difference": -25.8, "mean_absolute_difference_as_percent_of_the_mean_size": 20.8, "mean_absolute_difference_in_changes_between_members_as_percent_of_their_mean_size": 30.9}, "HSE06 against r²SCAN+rVV10": {"on_each_member's_sign": {"agree": 3, "disagree": 0}, "on_each_pair's_order": {"agree": 3, "disagree": 0}, "mean_difference": -3.67, "mean_absolute_difference_as_percent_of_the_mean_size": 2.2, "mean_absolute_difference_in_changes_between_members_as_percent_of_their_mean_size": 3.1}, "LDA against r²SCAN+rVV10": {"on_each_member's_sign": {"agree": 2, "disagree": 0, "too_close_to_tell": 1}, "on_each_pair's_order": {"agree": 3, "disagree": 0}, "mean_difference": -63.0, "mean_absolute_difference_as_percent_of_the_mean_size": 38.1, "mean_absolute_difference_in_changes_between_members_as_percent_of_their_mean_size": 87.6}}}, {"quantity": "the energy with no polar shift over the polar form's, on that form's lattice, in meV per cell", "methods_and_checks": ["Plane-wave PAW DFT in VASP, for free-standing layers with static nuclei, each in its method's own structure. Any values in HSE06 or the RPA are instead single points on the r²SCAN+rVV10 structures. Each layer's type of structure is assumed, and it may never have been made in that form. The layer has metal–oxygen chains along x, which halogens bridge along y, in a rectangular cell of 8 atoms. Its polar shift is the metals' along x, from midway between their oxygens. The pairing is the difference between the long and short metal–metal distances along y. The barrier is the top of the path over the polar form, with that form's lattice held. Polarisations, energies and gaps weren't checked against measurements. r²SCAN+rVV10's polar displacements are 21% off those measured in bulk crystals."], "members": [{"member": "−2% strain", "note": "In LDA it's unstable, and is left out.", "r²SCAN+rVV10": 0.0, "r²SCAN": 0.0, "PBEsol": 0.0}, {"member": "0% strain", "r²SCAN+rVV10": 20.9, "r²SCAN": 45.67, "PBEsol": 0.37, "LDA": 0.0, "HSE06": 57.17}, {"member": "+2% strain", "r²SCAN+rVV10": 138.27, "r²SCAN": 193.88, "PBEsol": 62.0, "LDA": 26.7, "HSE06": 228.72}, {"member": "+4% strain", "r²SCAN+rVV10": 350.05, "r²SCAN": 434.67, "PBEsol": 221.23, "LDA": 150.98, "HSE06": 491.58}], "agreement": {"margin": 0.5, "all methods": {"on_each_member's_sign": {"agree": 2, "disagree": 0, "too_close_to_tell": 2}, "on_each_pair's_order": {"agree": 5, "disagree": 0, "too_close_to_tell": 1}}, "r²SCAN against r²SCAN+rVV10": {"on_each_member's_sign": {"agree": 3, "disagree": 0, "too_close_to_tell": 1}, "on_each_pair's_order": {"agree": 6, "disagree": 0}, "mean_difference": 41.2, "mean_absolute_difference_as_percent_of_the_mean_size": 32.4, "mean_absolute_difference_in_changes_between_members_as_percent_of_their_mean_size": 24.4}, "PBEsol against r²SCAN+rVV10": {"on_each_member's_sign": {"agree": 2, "disagree": 0, "too_close_to_tell": 2}, "on_each_pair's_order": {"agree": 5, "disagree": 0, "too_close_to_tell": 1}, "mean_difference": -56.4, "mean_absolute_difference_as_percent_of_the_mean_size": 44.3, "mean_absolute_difference_in_changes_between_members_as_percent_of_their_mean_size": 37.9}, "LDA against r²SCAN+rVV10": {"on_each_member's_sign": {"agree": 2, "disagree": 0, "too_close_to_tell": 1}, "on_each_pair's_order": {"agree": 3, "disagree": 0}, "mean_difference": -111.0, "mean_absolute_difference_as_percent_of_the_mean_size": 65.1, "mean_absolute_difference_in_changes_between_members_as_percent_of_their_mean_size": 54.1}, "HSE06 against r²SCAN+rVV10": {"on_each_member's_sign": {"agree": 3, "disagree": 0}, "on_each_pair's_order": {"agree": 3, "disagree": 0}, "mean_difference": 89.4, "mean_absolute_difference_as_percent_of_the_mean_size": 52.7, "mean_absolute_difference_in_changes_between_members_as_percent_of_their_mean_size": 32.0}}}, {"quantity": "the polar shift along x, in Å", "methods_and_checks": ["Plane-wave PAW DFT in VASP, for free-standing layers with static nuclei, each in its method's own structure. Any values in HSE06 or the RPA are instead single points on the r²SCAN+rVV10 structures. Each layer's type of structure is assumed, and it may never have been made in that form. The layer has metal–oxygen chains along x, which halogens bridge along y, in a rectangular cell of 8 atoms. Its polar shift is the metals' along x, from midway between their oxygens. The pairing is the difference between the long and short metal–metal distances along y. The barrier is the top of the path over the polar form, with that form's lattice held. Polarisations, energies and gaps weren't checked against measurements. r²SCAN+rVV10's polar displacements are 21% off those measured in bulk crystals."], "members": [{"member": "−2% strain", "note": "In LDA it's unstable, and is left out.", "r²SCAN+rVV10": 0.0, "r²SCAN": 0.001, "PBEsol": 0.0}, {"member": "0% strain", "r²SCAN+rVV10": 0.108, "r²SCAN": 0.133, "PBEsol": 0.038, "LDA": 0.0}, {"member": "+2% strain", "r²SCAN+rVV10": 0.183, "r²SCAN": 0.202, "PBEsol": 0.146, "LDA": 0.116}, {"member": "+4% strain", "r²SCAN+rVV10": 0.243, "r²SCAN": 0.261, "PBEsol": 0.212, "LDA": 0.188}], "agreement": {"margin": 0.01, "all methods": {"on_each_member's_sign": {"agree": 2, "disagree": 0, "too_close_to_tell": 2}, "on_each_pair's_order": {"agree": 6, "disagree": 0}}, "r²SCAN against r²SCAN+rVV10": {"on_each_member's_sign": {"agree": 3, "disagree": 0, "too_close_to_tell": 1}, "on_each_pair's_order": {"agree": 6, "disagree": 0}, "mean_difference": 0.0158, "mean_absolute_difference_as_percent_of_the_mean_size": 11.8, "mean_absolute_difference_in_changes_between_members_as_percent_of_their_mean_size": 9.1}, "PBEsol against r²SCAN+rVV10": {"on_each_member's_sign": {"agree": 3, "disagree": 0, "too_close_to_tell": 1}, "on_each_pair's_order": {"agree": 6, "disagree": 0}, "mean_difference": -0.0345, "mean_absolute_difference_as_percent_of_the_mean_size": 25.8, "mean_absolute_difference_in_changes_between_members_as_percent_of_their_mean_size": 26.9}, "LDA against r²SCAN+rVV10": {"on_each_member's_sign": {"agree": 2, "disagree": 0, "too_close_to_tell": 1}, "on_each_pair's_order": {"agree": 3, "disagree": 0}, "mean_difference": -0.0767, "mean_absolute_difference_as_percent_of_the_mean_size": 43.1, "mean_absolute_difference_in_changes_between_members_as_percent_of_their_mean_size": 39.3}}}, {"quantity": "the gap, in eV", "methods_and_checks": ["Plane-wave PAW DFT in VASP, for free-standing layers with static nuclei, each in its method's own structure. Any values in HSE06 or the RPA are instead single points on the r²SCAN+rVV10 structures. Each layer's type of structure is assumed, and it may never have been made in that form. The layer has metal–oxygen chains along x, which halogens bridge along y, in a rectangular cell of 8 atoms. Its polar shift is the metals' along x, from midway between their oxygens. The pairing is the difference between the long and short metal–metal distances along y. The barrier is the top of the path over the polar form, with that form's lattice held. Polarisations, energies and gaps weren't checked against measurements. r²SCAN+rVV10's polar displacements are 21% off those measured in bulk crystals."], "members": [{"member": "−2% strain", "note": "In LDA it's unstable, and is left out.", "r²SCAN+rVV10": 0.926, "r²SCAN": 0.957, "PBEsol": 0.602, "PBEsol with spin–orbit coupling": 0.534, "HSE06": 1.482}, {"member": "0% strain", "r²SCAN+rVV10": 1.127, "r²SCAN": 1.176, "PBEsol": 0.66, "PBEsol with spin–orbit coupling": 0.615, "LDA": 0.603, "HSE06": 1.771}, {"member": "+2% strain", "r²SCAN+rVV10": 1.282, "r²SCAN": 1.324, "PBEsol": 0.884, "PBEsol with spin–orbit coupling": 0.868, "LDA": 0.766, "HSE06": 1.954}, {"member": "+4% strain", "r²SCAN+rVV10": 1.429, "r²SCAN": 1.47, "PBEsol": 1.076, "PBEsol with spin–orbit coupling": 1.062, "LDA": 0.979, "HSE06": 2.12}], "agreement": {"margin": 0.02, "all methods": {"on_each_member's_sign": {"agree": 4, "disagree": 0}, "on_each_pair's_order": {"agree": 6, "disagree": 0}}, "r²SCAN against r²SCAN+rVV10": {"on_each_member's_sign": {"agree": 4, "disagree": 0}, "on_each_pair's_order": {"agree": 6, "disagree": 0}, "mean_difference": 0.0407, "mean_absolute_difference_as_percent_of_the_mean_size": 3.4, "mean_absolute_difference_in_changes_between_members_as_percent_of_their_mean_size": 3.3}, "PBEsol against r²SCAN+rVV10": {"on_each_member's_sign": {"agree": 4, "disagree": 0}, "on_each_pair's_order": {"agree": 6, "disagree": 0}, "mean_difference": -0.386, "mean_absolute_difference_as_percent_of_the_mean_size": 32.4, "mean_absolute_difference_in_changes_between_members_as_percent_of_their_mean_size": 28.5}, "PBEsol with spin–orbit coupling against r²SCAN+rVV10": {"on_each_member's_sign": {"agree": 4, "disagree": 0}, "on_each_pair's_order": {"agree": 6, "disagree": 0}, "mean_difference": -0.421, "mean_absolute_difference_as_percent_of_the_mean_size": 35.4, "mean_absolute_difference_in_changes_between_members_as_percent_of_their_mean_size": 27.5}, "HSE06 against r²SCAN+rVV10": {"on_each_member's_sign": {"agree": 4, "disagree": 0}, "on_each_pair's_order": {"agree": 6, "disagree": 0}, "mean_difference": 0.641, "mean_absolute_difference_as_percent_of_the_mean_size": 53.8, "mean_absolute_difference_in_changes_between_members_as_percent_of_their_mean_size": 26.0}, "LDA against r²SCAN+rVV10": {"on_each_member's_sign": {"agree": 3, "disagree": 0}, "on_each_pair's_order": {"agree": 3, "disagree": 0}, "mean_difference": -0.497, "mean_absolute_difference_as_percent_of_the_mean_size": 38.8, "mean_absolute_difference_in_changes_between_members_as_percent_of_their_mean_size": 24.5}}}, {"quantity": "the barrier to uniform reversal with the lattice held, in meV per cell", "methods_and_checks": ["Plane-wave PAW DFT in VASP, for free-standing layers with static nuclei, each in its method's own structure. Any values in HSE06 or the RPA are instead single points on the r²SCAN+rVV10 structures. Each layer's type of structure is assumed, and it may never have been made in that form. The layer has metal–oxygen chains along x, which halogens bridge along y, in a rectangular cell of 8 atoms. Its polar shift is the metals' along x, from midway between their oxygens. The pairing is the difference between the long and short metal–metal distances along y. The barrier is the top of the path over the polar form, with that form's lattice held. Polarisations, energies and gaps weren't checked against measurements. r²SCAN+rVV10's polar displacements are 21% off those measured in bulk crystals."], "members": [{"member": "0% strain", "r²SCAN+rVV10": 11.22, "r²SCAN": 23.82, "PBEsol": 0.33, "HSE06": 30.29}, {"member": "+2% strain", "r²SCAN+rVV10": 70.57, "r²SCAN": 98.44, "PBEsol": 31.75, "LDA": 13.77, "HSE06": 115.96}, {"member": "+4% strain", "r²SCAN+rVV10": 176.76, "r²SCAN": 218.87, "PBEsol": 111.85, "LDA": 76.51, "HSE06": 247.11}], "agreement": {"margin": 0.5, "all methods": {"on_each_member's_sign": {"agree": 2, "disagree": 0, "too_close_to_tell": 1}, "on_each_pair's_order": {"agree": 3, "disagree": 0}}, "r²SCAN against r²SCAN+rVV10": {"on_each_member's_sign": {"agree": 3, "disagree": 0}, "on_each_pair's_order": {"agree": 3, "disagree": 0}, "mean_difference": 27.5, "mean_absolute_difference_as_percent_of_the_mean_size": 31.9, "mean_absolute_difference_in_changes_between_members_as_percent_of_their_mean_size": 17.8}, "PBEsol against r²SCAN+rVV10": {"on_each_member's_sign": {"agree": 2, "disagree": 0, "too_close_to_tell": 1}, "on_each_pair's_order": {"agree": 3, "disagree": 0}, "mean_difference": -38.2, "mean_absolute_difference_as_percent_of_the_mean_size": 44.3, "mean_absolute_difference_in_changes_between_members_as_percent_of_their_mean_size": 32.6}, "HSE06 against r²SCAN+rVV10": {"on_each_member's_sign": {"agree": 3, "disagree": 0}, "on_each_pair's_order": {"agree": 3, "disagree": 0}, "mean_difference": 44.9, "mean_absolute_difference_as_percent_of_the_mean_size": 52.1, "mean_absolute_difference_in_changes_between_members_as_percent_of_their_mean_size": 31.0}, "LDA against r²SCAN+rVV10": {"on_each_member's_sign": {"agree": 2, "disagree": 0}, "on_each_pair's_order": {"agree": 1, "disagree": 0}, "mean_difference": -78.5, "mean_absolute_difference_as_percent_of_the_mean_size": 63.5, "mean_absolute_difference_in_changes_between_members_as_percent_of_their_mean_size": 40.9}}}]}